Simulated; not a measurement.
{"formula": "Hf3Co8Au", "space_group": "P3m1", "property": "relaxed structure and formation energy", "method": {"name": "r²SCAN", "program": "dft", "known_error": "On magnetic metals in our tests, it missed measured formation enthalpies by 0.08 eV per atom and volumes by 2% on average. Its competing phases and elements may have used any of our builds. Put on one zero, their energies agreed within 0.13 meV per atom in nine of ten, but about one magnetic run in fifty ended in another state."}, "notes": ["A learned potential took the relaxation's first steps, and DFT finished it. No distortion of lower symmetry was looked for, except any that an order of spins or orbitals brings, so the crystal may be unstable against one.", "The values with spin–orbit coupling rest on a further run, with no atom moved and the spins started along c. All the others leave it out.", "The hull is built from a list of measured and predicted phases of these elements, in the same method. Most of those were relaxed by a learned potential and then loosely by DFT, which in a few left the potential's cell as it was.", "In our tests the cohesive energies of 22 transition metals missed by 0.4 eV per atom on average, and a compound carries its elements' errors in proportion.", "The states at the Fermi level are averaged over about 0.1 eV.", "A label such as Hf1 counts that element's sites, in the structure's order.", "The formation energy is relative to hcp Hf, ferromagnetic fcc Co (lower in r²SCAN than its usual form) and fcc Au.", "Our list of phases has no other structure of this formula, so none was compared.", "r²SCAN puts the magnetic metals Cr, Fe and Co too low in energy beside many of their compounds, so one that has been made can seem unstable, most of all where that element is among its competing phases. In our tests, the formation energies of CoSb, Co₂P, Zr₂Co, HfCo₂, FeGe, FeSi and Cr₃Si lay about 0.1 to 0.2 eV per atom above measured ones, but those of Pt's alloys with Cr or Fe (CrPt₃, FePt, FePt₃ and Fe₃Pt) lay about as far below.", "r²SCAN can give a metal moments that are too large, or that the real one lacks, and can choose the wrong order."], "values": {"formation_energy_eV_per_atom": -0.243, "energy_above_hull_meV_per_atom": 35, "cohesive_energy_eV_per_atom": 5.27, "band_gap_eV": 0.0, "states_at_fermi_level_per_eV_per_atom": 1.01, "unenhanced_sommerfeld_coefficient_mJ_per_K2_per_mol_of_atoms": 2.38, "density_g_per_cm3": 12.4, "volume_Å3_per_atom": 13.44, "magnetic_order": "ferromagnetic", "kind_of_order_is_decided_in_this_method": true, "net_moment_μB_per_formula_unit": 10.53, "formation_energy_with_spin_orbit_eV_per_atom": -0.253, "band_gap_with_spin_orbit_eV": 0.0, "states_at_fermi_level_with_spin_orbit_per_eV_per_atom": 0.98, "dimensions_of_bonding": 3, "is_polar": true, "nearest_neighbours_Å": {"Co–Co": 2.38, "Hf–Co": 2.75, "Co–Au": 2.82}, "neighbours": {"Hf1": "12 Co (3 at 2.79, 3 at 2.82 and 6 at 2.91 Å), 3 Au at 2.92 Å and 1 Hf at 3.05 Å", "Hf2": "12 Co (6 at 2.82, 3 at 2.84 and 3 at 2.87 Å) and 4 Hf (3 at 3.03 and 1 at 3.05 Å)", "Hf3": "12 Co (6 at 2.75, 3 at 2.87 and 3 at 2.96 Å), 1 Au at 2.88 Å and 3 Hf at 3.03 Å", "Co1": "6 Co (3 at 2.41 and 3 at 2.43 Å) and 6 Hf (3 at 2.84 and 3 at 2.87 Å) [icosahedron]", "Co2": "6 Co (3 at 2.43 and 3 at 2.47 Å), 3 Hf at 2.82 Å and 3 Au at 2.83 Å [icosahedron]", "Co3": "6 Co at 2.38 to 2.46 Å, 5 Hf (2 at 2.82, 2 at 2.91 and 1 at 2.96 Å) and 1 Au at 2.82 Å [icosahedron]", "Co4": "6 Co at 2.40 to 2.47 Å, 4 Hf (2 at 2.75, 1 at 2.79 and 1 at 2.87 Å) and 2 Au at 2.88 Å [icosahedron]", "Au": "12 Co (3 at 2.82, 3 at 2.83 and 6 at 2.88 Å) and 4 Hf (1 at 2.88 and 3 at 2.92 Å)"}, "lowest_mixture_of_other_formulas": [{"formula": "Hf6Co23", "space_group": "Fm-3m", "share_of_atoms": 0.782, "formation_energy_eV_per_atom": -0.211, "structure_is_from": "the Materials Project"}, {"formula": "HfAu2", "space_group": "I4/mmm", "share_of_atoms": 0.125, "formation_energy_eV_per_atom": -0.596, "structure_is_from": "the Materials Project"}, {"formula": "HfCo", "space_group": "Pm-3m", "share_of_atoms": 0.093, "formation_energy_eV_per_atom": -0.412, "structure_is_from": "the Materials Project"}], "energy_above_that_mixture_meV_per_atom": 35}, "structure": {"cell": {"a": 4.836, "c": 7.964}, "sites": [["Hf", "1a", 0, 0, 0], ["Hf", "1a", 0, 0, 0.3835], ["Hf", "1b", "1/3", "2/3", 0.5323], ["Co", "1c", "2/3", "1/3", 0.4474], ["Co", "1c", "2/3", "1/3", 0.9548], ["Co", "3d", 0.4971, 0.5029, 0.2025], ["Co", "3d", 0.8319, 0.1681, 0.6976], ["Au", "1b", "1/3", "2/3", 0.8936]], "relaxed_in": "r²SCAN", "before_relaxation": {"source": "a calculated one from the Alexandria database", "space_group": "P3m1", "cell": {"a": 4.837, "c": 7.959}, "sites": [["Hf", "1a", 0, 0, 0], ["Hf", "1a", 0, 0, 0.3818], ["Hf", "1b", "1/3", "2/3", 0.5372], ["Co", "1c", "2/3", "1/3", 0.446], ["Co", "1c", "2/3", "1/3", 0.9508], ["Co", "3d", 0.4968, 0.5032, 0.2035], ["Co", "3d", 0.8349, 0.1651, 0.6972], ["Au", "1b", "1/3", "2/3", 0.896]]}}, "run_times": {"relaxation_and_ground_state": ["The learned potential PET-OMat, first guess at the structure, which DFT may not use (12 atoms): 9 s on 4 vCPUs (Intel Xeon).", "r²SCAN single point, 2 runs (12 atoms, spin-polarised): 67 s (243 k-points, light settings) and 79 s (75 k-points) on 4 vCPUs (AMD EPYC).", "r²SCAN single point (12 atoms, 243 k-points, spin-polarised, light settings): 2.1 min on 16 vCPUs (AMD EPYC).", "r²SCAN relaxation, 4 runs (spin-polarised): from 35 s (12 atoms, 288 k-points, 7 steps) to 2.1 min (24 atoms, 128 k-points, 8 steps) on 16 vCPUs (AMD EPYC), summing to 5.0 min.", "r²SCAN single point, 9 runs (12 atoms, light settings): from 13 s (243 k-points) to 68 s (243 k-points, spin-polarised) on 4 vCPUs (AMD EPYC), summing to 5.8 min.", "r²SCAN single point, 13 runs (spin-polarised): from 20 s (24 atoms, 144 k-points, light settings) to 2.5 min (24 atoms, 400 k-points) on 16 vCPUs, summing to 10 min.", "r²SCAN single point, with its SCF unconverged (12 atoms, 243 k-points, spin-polarised, light settings): 4.6 min on 4 vCPUs (AMD EPYC).", "r²SCAN single point with band energies (12 atoms, 800 k-points, bands at 190 k-points, spin-polarised): 68 s on 16 vCPUs (AMD EPYC).", "r²SCAN single point with density of states (12 atoms, 144 k-points, 1,152-point k-mesh for the density of states, spin-polarised): 27 s on 16 vCPUs (AMD EPYC).", "r²SCAN+SOC single point with density of states (12 atoms, 144 k-points, 1,152-point k-mesh for the density of states): 86 s on 16 vCPUs (AMD EPYC).", "Together these used 6.3 vCPU-hours."]}}